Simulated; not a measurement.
{"formula": "Ca2YBiO6", "space_group": "R3", "property": "orbital make-up of the electronic states", "method": {"name": "r²SCAN, with Löwdin's projections of the states", "program": "our DFT code", "known_error": "In our tests on 61 crystals, our DFT code and VASP agreed within 0.05 eV on a centre and 1 point on a share nine times in ten, but another choice of orbitals often changes a share by 10 to 60% of itself, and typically moves a centre by 0.1 eV, or by 0.3 for an early metal's d and 0.7 for a metal's p."}, "notes": ["Our DFT code projects the states on free atoms' orbitals, made orthogonal by Löwdin's method, and our own script averages over energy, so counts and shares are approximate.", "A shell's centre is the mean energy of the middle 80% of its filled states, over all its element's atoms, and its marks are the means around their 10% and 90% points. Its count includes its share of the bonds, so a formally empty shell has one too.", "What a shell has below the lowest energy that is counted, as in the 2s bands of N, O and F, is left out, so its count can be short.", "Energies are from the valence-band top, and states are counted down to −12 eV, or −17 for Bi 6s. A shell may have gaps between its marks, so its centre is a mean and needn't be a level. Weight in a distant band can pull a mark far out, and the centre too.", "The shares of the highest filled and the lowest empty state are means over any states that are degenerate with them. Those within 0.3 eV can differ, since a flatter band nearby can outweigh that state.", "The rest of the states lies in shells that aren't named, such as most elements' outer s, or in no orbital, as between the atoms. Most metals' empty p shells aren't projected on, so their neighbours' counts and shares take in part of that weight.", "The empty d shell of Ca is projected on for the shares, and not for the counts.", "The d shells of Ca and Y are wide enough to take in part of the neighbours' states, so their weight in the filled states can be too high.", "These states are calculated without spin–orbit coupling, which would split Bi 6p.", "The remaining notes are on the crystal's structure and ground state.", "The gap in r²SCAN is typically 20 to 30% too narrow, by our tests."], "values": {"filled_shells": {"Y 4d": {"electrons_per_atom": 1.2, "centre_eV": -1.84, "lower_mark_eV": -3.5, "upper_mark_eV": -0.6}, "Bi 6s": {"electrons_per_atom": 1.0, "centre_eV": -7.96, "lower_mark_eV": -8.1, "upper_mark_eV": -7.9}, "Bi 6p": {"electrons_per_atom": 1.1, "centre_eV": -3.33, "lower_mark_eV": -3.6, "upper_mark_eV": -2.7}, "O 2p": {"electrons_per_atom": 5.1, "centre_eV": -1.21, "lower_mark_eV": -3.3, "upper_mark_eV": -0.2}}, "shares_within_0.3_eV_of_the_valence_band_top_percent": {"O 2p": 95, "Ca 3d": 2, "Y 4d": 1, "the rest": 2}, "shares_within_0.3_eV_of_the_conduction_band_bottom_percent": {"O 2p": 48, "Bi 6s": 29, "Y 4d": 8, "Ca 3d": 3, "the rest": 12}, "shares_of_the_highest_filled_state_percent": {"O 2p": 96, "Ca 3d": 1, "Y 4d": 1, "the rest": 2}, "shares_of_the_lowest_empty_state_percent": {"O 2p": 44, "Bi 6s": 22, "Ca 3d": 2, "the rest": 31}}, "structure": {"cell": {"a": 5.77, "c": 14.835}, "sites": [["Ca", "3a", 0, 0, 0], ["Ca", "3a", 0, 0, 0.4981], ["Y", "3a", 0, 0, 0.2212], ["Bi", "3a", 0, 0, 0.7152], ["O", "9b", 0.0594, 0.3415, 0.7849], ["O", "9b", 0.0678, 0.7001, 0.2893]], "relaxed_in": "r²SCAN", "starting_structure": "a calculated one from the Alexandria database"}, "ground_state": {"method": "r²SCAN", "program": "our DFT code", "energy_above_hull_meV_per_atom": 0, "magnetic_order": "none"}, "run_times": {"this_property": ["Our DFT code, r²SCAN single point with density of states, 2 runs (10 atoms, 6×6×6 k-mesh, 12×12×12 k-mesh for the density of states): 16 to 22 s each on 16 vCPUs (AMD EPYC).", "Of these, the runs added for the analysis of the shells (methods run: r²SCAN) used 5.9 vCPU-minutes.", "Of these, the runs added for the analysis of the band edges (methods run: r²SCAN) used 4.3 vCPU-minutes.", "A calculation may also rest on runs that weren't added for it."]}}